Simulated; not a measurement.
{"what": "the Si 2p XPS line, atom by atom", "series": ["the Si 2p line in this stack, by the atom's bonds and depth, with typical atoms of the commonest and the most unlike bondings", "the core lines of Si₀.₇₅Ge₀.₂₅ on Si(001) and of stacks of the same bonding, by the alloy's share of Ge", "the Si 2p line of Si in each bonding at an interface, from that of the Si there, by the stack"], "stack": "Ge on Si(001)", "model": "The clean cell has 240 atoms and is 12.2 × 12.2 Å in the plane. It repeats 17 Å of Ge and 16 Å of Si, with no vacuum. The cell is a coherent (001) superlattice of 17 Å of Ge and 16 Å of Si, with Si's r²SCAN lattice constant in the plane (a = 5.444 Å). The Ge is compressed by 4.1%. It was built from the ideal lattices, and r²SCAN relaxed its atoms and its period.", "method": "XPS binding energies by ΔSCF in VASP 6.6.1, with plane waves to 420 eV and PAW potentials, in the screened hybrid HSE06, the meta-GGA r²SCAN and the GGA PBEsol, each self-consistent. A binding energy is the total energy with one core electron taken from one atom, less the ground state's, with the atoms held. The valence electrons relax about the hole. The hole is spherical and has no spin, and the other core electrons are frozen, so there are no multiplets, spin–orbit splittings, satellites or widths. The structures were relaxed beforehand in our DFT code's HSE06. The runs have the one k-point (¼, ¼, ¼). The electron leaves the cell, and the hole's periodic images are removed by this study's own solution of Komsa and Pasquarello's model, with the layers' calculated optical permittivities. That leaves a lone hole at its nearest interface, with the thick layer on each side going on for ever, and with any layer of under 8.5 Å between them as it is. No layer has free carriers. The PAW files are Ge_d_GW and Si_GW. VASP's warning from BRMIX comes once, as a charged cell's run starts from neutral atoms' densities, and is harmless there. Where mixing didn't settle, a run went on by direct minimisation, and any error from FEXCP is that first try's.", "known_errors": "Against measurements, this study's HSE06 values (r²SCAN's at metals) were off on average by 0.32 eV (28.4%) in 55 shifts of atoms at interfaces or defects (with the right sign in 50 of the 51 of 0.3 eV or more), 0.33 eV (12.1%) in 16 shifts between layers (with the right sign in 16 of the 16 of 0.3 eV or more) and 0.42 eV (42% of a typical shift of 1 eV) in 38 lines counted from another element's or from a metal's Fermi level. Our marks are 25% with nine right signs in ten for each of the first two groups, and 0.5 eV for the third. By those, the first misses. Without GeO₂'s values, whose miss led us to change Ge's PAW file, the first group was 0.29 eV (26.6%) off, and the first misses. 49 more measured values have no calculated one. A measured peak's assignment to a bonding is itself often inferred, and some were measured on another shell, as Ga's and Ge's 3d. Of the shifts in the first two groups, Si's 36 were 0.20 eV (10.8%) off. As a test of the frozen core, HSE06's shifts between gas molecules were set against all-electron ΔSCF in PySCF: Si 2p was, on average over 5 shifts, 0.26 eV (12%) too large. In r²SCAN, a cell of twice the area moved six shifts in three clean stacks by up to 0.04 eV (4% of a shift of 1 eV), and a 4 × 4 mesh of k-points by up to 0.01. A shift between two layers includes this model's interface dipole. Its error can only be judged from the band offsets, which have the functional's own error too. In our DFT code's HSE06 its barrier for holes from Ge into Si, as a mean over its interfaces, is 0.19 eV (24%) over the median of 2 laboratories' measurements.", "conventions": "A shift is positive where the binding energy is higher, and counts from a layer's mean line in the clean stack: Si 2p from that of the Si. A mean line is that of the layer's regular inner atoms, with their mean initial state and the mean screening of up to three of them. A shift's initial-state part is that of the core's Kohn–Sham level in the ground state, and its final-state part is the rest, which comes from how the hole is screened. Each binding energy is calculated as a difference from the same line in a gas, and put on an absolute scale by the measured Si 2p at 107.3 eV in SiH₄ (as given in Ozaki, arXiv:1607.05544, 2016). A shift uses no measured value. The valence edge of Ge is its bulk's, at the layer's middle in the clean stack, in each functional's own bands, and a crystal's includes spin–orbit coupling. Its distance from this cell's last filled level is our DFT code's, with r²SCAN's for PBEsol. A measurement from the Fermi level is higher by that level's height over the edge. An IAO charge is an atom's charge in our DFT code's intrinsic atomic orbitals, in HSE06, without the hole. Atoms keep their numbers in the clean stack. A depth counts from the plane that divides two layers, which an interface's own atoms can lie on either side of. Interface 1 is the (001) interface of Ge under Si. Interface 2 is the (001) interface of Si under Ge.", "mean_lines": [{"line": "Si 2p", "layer": "Si", "inner_atoms": 80, "of_which_a_hole_counts_in_the_mean": 1, "shift_eV": "the zero", "Si 2p binding energy from the valence edge of Ge, eV": {"HSE06": 100.07, "r²SCAN": 100.18, "PBEsol": 100.46}, "standard_deviation_of_their_initial_state_shifts_in_PBEsol_eV": 0.0, "slope_of_the_layer's_initial_state_shifts_along_z_in_PBEsol_eV_per_nm": 0.0, "part of the line that is screening by the other layers, in the continuum model, eV": -0.01}], "atoms_with_a_hole": [{"atom": "Si121", "place": "0.7 Å into the Si from interface 1", "bonds_angstrom": {"Si132": 2.353, "Si136": 2.353, "Ge117": 2.383, "Ge111": 2.383}, "iao_charge": 0.04, "Si 2p shift, eV": {"HSE06": 0.01, "r²SCAN": 0.02, "PBEsol": 0.02}, "parts_of_PBEsol's_shift_eV": {"initial_state": 0.09, "final_state": -0.07}}, {"atom": "Si131", "place": "2.1 Å into the Si from interface 1", "bonds_angstrom": {"Si125": 2.353, "Si129": 2.353, "Si141": 2.356, "Si148": 2.356}, "iao_charge": 0.0, "Si 2p shift, eV": {"HSE06": -0.02, "r²SCAN": -0.02, "PBEsol": -0.02}, "parts_of_PBEsol's_shift_eV": {"initial_state": -0.01, "final_state": -0.01}}, {"atom": "Si182", "place": "7.5 Å into the Si from interface 2", "bonds_angstrom": {"Si172": 2.355, "Si177": 2.355, "Si192": 2.355, "Si197": 2.355}, "iao_charge": 0.0, "Si 2p shift, eV": {"HSE06": 0.0, "r²SCAN": 0.0, "PBEsol": 0.0}, "parts_of_PBEsol's_shift_eV": {"initial_state": 0.0, "final_state": 0.0}}], "agreement_of_the_functionals_on_those_shifts": {"margin": 0.1, "all methods": {"on_each_atom's_sign": {"agree": 0, "disagree": 0, "too_close_to_tell": 3}, "on_each_pair's_order": {"agree": 0, "disagree": 0, "too_close_to_tell": 3}}, "r²SCAN against HSE06": {"on_each_atom's_sign": {"agree": 0, "disagree": 0, "too_close_to_tell": 3}, "on_each_pair's_order": {"agree": 0, "disagree": 0, "too_close_to_tell": 3}, "mean_difference": 0.00333, "mean_absolute_difference_as_percent_of_the_mean_size": null, "mean_absolute_difference_in_changes_between_atoms_as_percent_of_their_mean_size": null}, "PBEsol against HSE06": {"on_each_atom's_sign": {"agree": 0, "disagree": 0, "too_close_to_tell": 3}, "on_each_pair's_order": {"agree": 0, "disagree": 0, "too_close_to_tell": 3}, "mean_difference": 0.00333, "mean_absolute_difference_as_percent_of_the_mean_size": null, "mean_absolute_difference_in_changes_between_atoms_as_percent_of_their_mean_size": null}}, "PBEsol's initial-state shifts of all the Si atoms, with no hole": [{"layer": "Si", "bonded_to": "two Ge and two Si", "atoms": 20, "mean_eV": 0.09, "range_eV": [0.09, 0.09]}, {"layer": "Si", "bonded_to": "four Si", "atoms": 100, "mean_eV": 0.0, "range_eV": [-0.01, 0.0]}], "median minutes for one hole on 32 CPUs, with each functional starting from the last one's orbitals": {"PBEsol": 10.5, "r²SCAN": 9.9, "HSE06": 69.7}, "run_times": ["single points of the ground state in VASP, in PBEsol, then r²SCAN, then HSE06 (240 atoms): 8,670 s on 32 vCPUs (AMD EPYC).", "single points with a core hole in VASP, in PBEsol, then r²SCAN, then HSE06, 3 runs (240 atoms): 4,711 to 6,876 s each on 32 vCPUs (AMD EPYC, Intel Xeon)."]}